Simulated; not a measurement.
{"formula": "Sr2ZrPt7Ge3", "space_group": "I-4m2", "property": "Bader charges", "method": {"name": "r²SCAN, with Bader's analysis of the density", "program": "our DFT code", "known_error": "In our tests on over 100 crystals, our DFT code's and VASP's mean charges of an element differed by 0.01 e in the median, and by about 0.3 e at most, in perchlorates, where our DFT code's match a calculation with all the electrons."}, "notes": ["Sites are numbered by element in the order of the structure's list, and are given only where an element's atoms differ by 0.05 e or more.", "A Bader charge is not an oxidation state: in a salt it's usually smaller, and in an alloy it also counts how the atoms share the space.", "Our own script averages the atoms' charges, and gives any maximum of the density on a bond between two like atoms of a non-metal or metalloid to those atoms.", "Electrons between the atoms, as in an electride, count as an atom's unless the density has a maximum there.", "The values leave out spin–orbit coupling."], "values": {"mean_charges_e": {"Sr": 1.42, "Zr": 1.97, "Pt": -0.81, "Ge": 0.28}, "charges_of_unlike_sites_e": {"Pt1": -0.65, "Pt2": -1.09, "Pt3": -0.7, "Pt4": -0.71, "Ge1": 0.24, "Ge2": 0.3}, "mean_basin_volumes_Å3": {"Sr": 17.0, "Zr": 11.7, "Pt": 22.0, "Ge": 16.3}}, "structure": {"cell": {"a": 4.119, "c": 29.263}, "sites": [["Sr", "4e", 0, 0, 0.1651], ["Zr", "2a", 0, 0, 0], ["Pt", "2b", 0, 0, 0.5], ["Pt", "4e", 0, 0, 0.2967], ["Pt", "4f", 0, 0.5, 0.0672], ["Pt", "4f", 0, 0.5, 0.5675], ["Ge", "2c", 0, 0.5, 0.25], ["Ge", "4e", 0, 0, 0.3828]], "relaxed_in": "r²SCAN", "starting_structure": "a calculated one, made by putting other elements into a structure from the Materials Project or the Crystallography Open Database and relaxing it with the learned potential PET-OMat"}, "ground_state": {"method": "r²SCAN", "program": "our DFT code", "energy_above_hull_meV_per_atom": 3, "magnetic_order": "none"}, "run_times": {"this_property": ["Our DFT code, r²SCAN single point with Bader charges (13 atoms, 400 k-points): 72 s on 4 vCPUs (AMD EPYC)."]}}